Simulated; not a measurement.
{"formula": "Zr2V3Ni", "space_group": "R-3m", "property": "relaxed structure and formation energy", "method": {"name": "r²SCAN", "program": "dft", "known_error": "On magnetic metals in our tests, it missed measured formation enthalpies by 0.08 eV per atom and volumes by 2% on average. Its competing phases and elements may have used any of our builds. Put on one zero, their energies agreed within 0.13 meV per atom in nine of ten, but about one magnetic run in fifty ended in another state."}, "notes": ["A learned potential took the relaxation's first steps, and DFT finished it. No distortion of lower symmetry was looked for, except any that an order of spins or orbitals brings, so the crystal may be unstable against one.", "The hull is built from a list of measured and predicted phases of these elements, in the same method. Most of those were relaxed by a learned potential and then loosely by DFT, which in a few left the potential's cell as it was.", "In our tests the cohesive energies of 22 transition metals missed by 0.4 eV per atom on average, and a compound carries its elements' errors in proportion.", "The states at the Fermi level are averaged over about 0.1 eV.", "The formation energy is relative to ω-Zr (lower in r²SCAN than its usual form), bcc V and ferromagnetic fcc Ni.", "Our list of phases has no other structure of this formula, so none was compared."], "caution": "Some of these results are doubtful; see the notes after them.", "structure": {"cell": {"a": 5.064, "c": 12.911}, "sites": [["Zr", "6c", 0, 0, 0.3733], ["V", "9d", 0.5, 0, 0.5], ["Ni", "3a", 0, 0, 0]], "relaxed_in": "r²SCAN", "before_relaxation": {"source": "a calculated one from the Alexandria database", "space_group": "R-3m", "cell": {"a": 5.072, "c": 13.004}, "sites": [["Zr", "6c", 0, 0, 0.3734], ["V", "9d", 0.5, 0, 0.5], ["Ni", "3a", 0, 0, 0]]}}, "values": {"formation_energy_eV_per_atom": -0.118, "energy_above_hull_meV_per_atom": 35, "cohesive_energy_eV_per_atom": 5.13, "band_gap_eV": 0.0, "states_at_fermi_level_per_eV_per_atom": 0.98, "unenhanced_sommerfeld_coefficient_mJ_per_K2_per_mol_of_atoms": 2.31, "density_g_per_cm3": 6.85, "volume_Å3_per_atom": 15.93, "magnetic_order": "antiferromagnetic", "kind_of_order_is_decided_in_this_method": false, "net_moment_μB_per_formula_unit": 0.0, "dimensions_of_bonding": 3, "is_polar": false, "nearest_neighbours_Å": {"V–V": 2.53, "V–Ni": 2.6, "Zr–Ni": 2.97}, "neighbours": {"Zr": "3 Ni at 2.97 Å, 9 V (6 at 3.01 and 3 at 3.04 Å) and 4 Zr (3 at 3.10 and 1 at 3.27 Å)", "V": "4 V at 2.53 Å, 2 Ni at 2.60 Å and 6 Zr (4 at 3.01 and 2 at 3.04 Å) [icosahedron]", "Ni": "6 V at 2.60 Å and 6 Zr at 2.97 Å [icosahedron]"}, "lowest_mixture_of_other_formulas": [{"formula": "Zr2Ni", "space_group": "I4/mcm", "share_of_atoms": 0.5, "formation_energy_eV_per_atom": -0.305, "structure_is_from": "the Materials Project"}, {"formula": "V", "share_of_atoms": 0.5}], "energy_above_that_mixture_meV_per_atom": 35}, "notes_on_the_results": {"notes": ["The relaxed crystal is itself among the listed phases, one built by analogy with a form of Zr₂V₃Fe.", "The magnetic order is undecided, since the lowest states are too close to rank with confidence. DFT often gives a metal weak moments that the real one lacks, so this one's may not be real.", "In its magnetic order, a distortion strains the crystal by up to 0.2% and shifts atoms by up to 0.01 Å, which is averaged out in the structure that is given."]}, "run_times": {"relaxation_and_ground_state": ["The learned potential PET-OMat, first guess at the structure, which DFT may not use (6 atoms): 15 s on 4 vCPUs (AMD EPYC).", "r²SCAN single point, 8 runs: from 6 s (6 atoms, 8×8×8 k-mesh, light settings) to 24 s (12 atoms, 256 k-points, spin-polarised, light settings) on 4 vCPUs (AMD EPYC), summing to 1.8 min.", "r²SCAN single point, 4 runs (12 atoms, spin-polarised): from 25 s (256 k-points, light settings) to 1.8 min (512 k-points) on 16 vCPUs (AMD EPYC), summing to 3.2 min.", "r²SCAN relaxation (6 atoms, 432 k-points, 5 steps): 14 s on 4 vCPUs (AMD EPYC).", "r²SCAN relaxation, 3 runs (spin-polarised): from 27 s (6 atoms, 432 k-points, 6 steps) to 3.3 min (12 atoms, 512 k-points, 7 steps) on 16 vCPUs (AMD EPYC), summing to 4.3 min.", "r²SCAN single point with band energies (12 atoms, 512 k-points, bands at 356 k-points, spin-polarised): 2.2 min on 16 vCPUs (AMD EPYC).", "Together these used 2.7 vCPU-hours."]}}